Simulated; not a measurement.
{"formula": "NiCo5Te12", "space_group": "C2/m", "property": "orbital make-up of the electronic states", "method": {"name": "r²SCAN+rVV10, with Löwdin's projections of the states", "program": "our DFT code", "known_error": "In our tests on 61 crystals, our DFT code and VASP agreed within 0.05 eV on a centre and 1 point on a share nine times in ten, but another choice of orbitals often changes a share by 10 to 60% of itself, and typically moves a centre by 0.1 eV, or by 0.3 for an early metal's d and 0.7 for a metal's p."}, "notes": ["Our DFT code projects the states on free atoms' orbitals, made orthogonal by Löwdin's method, and our own script averages over energy, so counts and shares are approximate.", "A shell's centre is the mean energy of the middle 80% of its filled states, over all its element's atoms, and its marks are the means around their 10% and 90% points. Its count includes its share of the bonds, so a formally empty shell has one too.", "Energies are from the Fermi level, and states are counted down to −12 eV, or −17 for Te 5s and Te 5p. A shell may have gaps between its marks, so its centre is a mean and needn't be a level. Weight in a distant band can pull a mark far out, and the centre too.", "Densities of states are of both spins, and are converged to about 5%, except beside narrow peaks and in dips. Those at the Fermi level are averaged over about 0.1 eV, so beside a steep edge they take in its tail.", "The rest of the states lies in shells that aren't named, such as most elements' outer s, or in no orbital, as between the atoms. Most metals' empty p shells aren't projected on, so their neighbours' counts and shares take in part of that weight.", "These states are calculated without spin–orbit coupling, which would split Te 5p."], "structure": {"cell": {"a": 6.453, "b": 11.181, "c": 11.726, "beta": 100.65}, "sites": [["Ni", "2a", 0, 0, 0], ["Co", "2d", 0, 0.5, 0.5], ["Co", "4g", 0, 0.3334, 0], ["Co", "4h", 0, 0.1665, 0.5], ["Te", "4i", 0.1277, 0, 0.3839], ["Te", "4i", 0.2965, 0, 0.8831], ["Te", "8j", 0.1278, 0.3334, 0.384], ["Te", "8j", 0.2069, 0.1678, 0.1168]], "relaxed_in": "r²SCAN+rVV10", "starting_structure": "a calculated one from the Alexandria database"}, "values": {"filled_shells": {"Ni 3d": {"electrons_per_atom": 8.8, "centre_eV": -2.56, "lower_mark_eV": -4.0, "upper_mark_eV": -1.5}, "Co 3d": {"electrons_per_atom": 8.0, "centre_eV": -1.63, "lower_mark_eV": -3.5, "upper_mark_eV": -0.6}, "Te 5s": {"electrons_per_atom": 1.9, "centre_eV": -11.5, "lower_mark_eV": -12.9, "upper_mark_eV": -7.7}, "Te 5p": {"electrons_per_atom": 4.2, "centre_eV": -3.29, "lower_mark_eV": -5.6, "upper_mark_eV": -0.8}}, "states_at_the_fermi_level_per_eV_per_atom": 0.4, "mean_states_per_eV_per_atom_in_ranges_from_the_fermi_level": {"−1.5 to 0 eV": 1.26, "−0.3 to 0 eV": 0.48, "0 to 0.3 eV": 0.36, "0 to 1.5 eV": 0.43}, "shares_at_the_fermi_level_percent": {"Te 5p": 59, "Co 3d": 34, "Ni 3d": 2, "Te 5s": 1, "the rest": 4}, "states_at_the_fermi_level_per_eV_per_atom_of_its_element": {"Ni 3d": 0.17, "Co 3d": 0.48, "Te 5s": 0.009, "Te 5p": 0.35}}, "ground_state": {"method": "r²SCAN+rVV10", "program": "our DFT code", "energy_above_hull_meV_per_atom": 25, "magnetic_order": "none"}, "notes_on_the_results": {"notes": ["Within 1.5 eV of the Fermi level the density of states, per eV and atom and averaged over about 0.1 eV, is highest (2.42) at −1.15 eV. It stays above half of that from −1.38 to −0.63 eV. Within 1.5 eV of the Fermi level it is lowest (0.34) at +0.25 eV."]}, "run_times": {"this_property": ["Our DFT code, r²SCAN+rVV10 single point with density of states (18 atoms, 147 k-points, 864-point k-mesh for the density of states): 91 s on 16 vCPUs (AMD EPYC)."]}}